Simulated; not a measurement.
{"formula": "Mg3Au4Zn7", "space_group": "C2/m", "property": "Mössbauer parameters", "of": {"nucleus": "197Au"}, "method": {"name": "r²SCAN", "program": "dft", "known_error": "Those of linear gold(I) were 11 to 38% too small, and those of square-planar gold(III) up to 1.9 mm/s off, most of all where the measured one is near zero."}, "notes": ["Spin–orbit coupling is left out, which can move the gradients at and beside Au. In our tests it moved some heavy elements' by next to nothing, and Bi's in Bi₂Se₃ by over half.", "Where the asymmetry is near 1, the signs and Vzz's axis say little.", "The line was fitted to shifts from −1.47 to +2.45 mm/s, so one outside that range may be further off."], "values": {"sites": {"Au1": {"isomer_shift_mm_per_s": null, "quadrupole_splitting_mm_per_s": 1.97, "Vzz_1e21_V_per_m2": 18.2, "asymmetry": 0.34, "Vzz_axis": "at 84° to its shortest bond (to Zn)"}, "Au2": {"isomer_shift_mm_per_s": null, "quadrupole_splitting_mm_per_s": 2.51, "Vzz_1e21_V_per_m2": 21.4, "asymmetry": 0.81, "Vzz_axis": "at 83° to its shortest bond (to Zn)"}}}, "structure": {"cell": {"a": 13.242, "b": 4.189, "c": 10.407, "beta": 127.46}, "sites": [["Mg", "2a", 0, 0, 0], ["Mg", "4i", 0.2916, 0, 0.244], ["Au", "4i", 0.0809, 0, 0.8031], ["Au", "4i", 0.3517, 0, 0.767], ["Zn", "2c", 0, 0, 0.5], ["Zn", "4i", 0.1828, 0, 0.4206], ["Zn", "4i", 0.3391, 0, 0.006], ["Zn", "4i", 0.449, 0, 0.6015]], "relaxed_in": "r²SCAN", "starting_structure": "a calculated one from the Alexandria database"}, "ground_state": {"method": "r²SCAN", "program": "dft", "energy_above_hull_meV_per_atom": 24, "magnetic_order": "none"}, "notes_on_the_results": {"notes": ["The parameters are for atoms at rest. Velocities are for the γ ray of 77.3 keV. The splitting has the sign of eQVzz, for the ground level's tabulated quadrupole moment Q of +547 mb (Stone, IAEA, INDC(NDS)-0833, 2021). A site's number counts its element's sites in the structure's order.", "At Au1 the isomer shift comes out as +4.07 mm/s.", "At Au2 the isomer shift comes out as +4.42 mm/s.", "By Löwdin's projections in the DFT code, Au1's d orbitals hold 9.78 electrons, and dxy + dx²−y² − (dxz + dyz)/2 − dz² is −0.03, with z along the axis of Vzz; Au2's d orbitals hold 9.80 electrons, and dxy + dx²−y² − (dxz + dyz)/2 − dz² is −0.04, with z along the axis of Vzz. These counts move charge from anions to cations, so they compare only between sites with like neighbours, and to about 0.03 electron. A positive imbalance makes Vzz more positive, but uneven p orbitals, which aren't counted, often outweigh it.", "The isomer shift is against a source in Pt, from the density at the nucleus by a straight line that is fitted to the measured shifts of 12 sites. It misses those by nearly a fifth of their range, so the shift isn't given as a value."]}, "run_times": {"this_property": ["r²SCAN single point with electric field gradients (14 atoms, 810 k-points): 32 s on 16 vCPUs (Intel Xeon).", "r²SCAN single point with electric field gradients on a coarser k-mesh as a check (14 atoms, 384 k-points): 58 s on 4 vCPUs (Intel Xeon).", "r²SCAN single point (14 atoms, 384 k-points): 26 s on 16 vCPUs (AMD EPYC).", "Together these used 19 vCPU-minutes."]}}